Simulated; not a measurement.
{"subject": "GaSb with C on 1.56% of the Ga sites (2.7×10²⁰ cm⁻³)", "series": ["Dopants on 1.56% of the Ga sites of GaSb (2.7×10²⁰ cm⁻³)", "C on Ga in GaSb"], "host": {"name": "GaSb", "space_group": "F-43m", "conventional_vectors_ang": {"a": [0.0, 0.0, -6.105], "b": [0.0, 6.105, 0.0], "c": [6.105, 0.0, 0.0]}, "about": "Its lattice was relaxed beforehand in our DFT code, with r²SCAN+rVV10.", "conduction_edge_at": "Γ", "valence_edge_at": "Γ"}, "cell": {"about": "One neutral dopant in a periodic cell with the undoped lattice, so the dopants form an ordered array, all of them substitutional, with no pairs, clusters or compensating defects. It doesn't show whether so much can be dissolved, or how much of it would be active in a real sample. In particular, one neutral dopant can't form a negative DX centre by taking another's electron.", "formula": "Ga63Sb64C", "nearest_dopants_apart_ang": 17.3, "vectors_ang": [[0.0, 12.209, 12.209], [12.209, 0.0, 12.209], [12.209, 12.209, 0.0]]}, "structure": {"method": "r²SCAN in VASP 6.6.1 (our patched build), on a k-mesh of 3×3×3, through Γ, with our own optimiser. PBEsol first relaxed 6 starts with no symmetry in a cell of 64 atoms: the dopant on its site, with its neighbours moved out or in, with a bond broken in either of two ways, and shaken. r²SCAN then relaxed the lowest few there, each with the symmetry that it nearly had, and the best once more with no symmetry and a bond stretched. The lowest, and up to three others that might be lower at this concentration, were then relaxed in this cell. A form with less symmetry is taken only if it's lower by about 0.03 eV. In r²SCAN, a dopant whose valence differs from the replaced atom's began with a moment, and unless one is given lost it, or was lower without it. A hybrid's own relaxation, which wasn't run, might trap a carrier that this leaves free.", "site": "Ga site, beside 4 Sb", "point_group": "-43m", "keeps_the_site's_symmetry": true, "dopant's_move_ang": 0.0, "bonds_ang": ["Sb 2.341", "Sb 2.341", "Sb 2.341", "Sb 2.341"], "the_replaced_atom's_bonds_ang": ["Sb 2.643", "Sb 2.643", "Sb 2.643", "Sb 2.643"], "atoms_near_the_dopant_ang": ["C 0.000 0.000 0.000", "Sb 1.352 -1.352 -1.352", "Sb 1.352 1.352 1.352", "Sb -1.352 -1.352 1.352", "Sb -1.352 1.352 -1.352"]}, "lattice_strain": {"method": "r²SCAN in VASP 6.6.1 (our patched build): the doped cell's stress, less the undoped cell's and corrected for the plane waves' cutoff and the forces left on its atoms, over the host's stiffness. This is the strain that would free the cell, to first order, averaged over the dopant's orientations. It includes the free carriers' own effect. The bands below are at the undoped lattice, and the gap's further change is the undoped host's under this strain, in r²SCAN.", "known_error": "Against measured lattices, for 17 dopants in Si, Ge, diamond, GaAs, GaSb and two oxides, the median error in the strain over the dopants' density was 0.25 Å³, or 9%, with every sign right, which passed our check. In those oxides, Nb's in SrTiO₃ was 1% too large, and Sn's in In₂O₃ 37% too small. It has no layered host.", "mean_linear_strain_percent": -0.206, "linear_strain_over_the_dopants'_density_ang3": -7.52, "gap's_further_change_eV": 0.047}, "bands": {"method": "Each method is a self-consistent run in VASP 6.6.1 (our patched build) on the structure above, with a Gaussian smearing of 0.08 eV and no spin–orbit coupling. Our own script unfolds its orbitals by projecting them on the host's Bloch states. A doped cell's band edge is where most of the weight of the host's edge state has gone, so the dopant's own states may lie in the gap beyond it. Where the dopant splits degenerate states, an edge or valley is the mean of those that fold onto one k-point of the cell. Changes are from the same cell with no dopant, and an edge's own shift is against the mean potential at the cores of the host's atoms beyond the dopant's neighbours. A share on an atom is that of the weight within all the atoms' spheres. Carriers count as free where over half of their orbital (or 35%, if that gives a whole number of them) lies on the host's few states nearest the edge, or nearly all on its nearest dozen, and the edge itself holds some. Two filled orbitals that share one such state evenly count as one. The plane waves reach 430 eV, with the PAW files C_GW, Ga_d_GW and Sb_GW. Levels are from the doped cell's valence edge, and their ranges are over the k-points that were run. The dopant's own are the states with over a quarter of their weight on it, within the energies that were looked at. For these levels, an edge that isn't well defined is taken as the undoped cell's, aligned by the potential at the cores, or, in a cell with no free carriers or partly filled band, as its lowest empty level, if that is higher.", "known_error": "Which of a dopant's carriers are bound, and its own levels, weren't checked against measurements, and one dopant in a cell can't be a mixture of charge states. Mo on 6.25% of In₂O₃'s In sites has no free electrons here in HSE06, though measured Mo-doped films have 2 to 5×10²⁰ cm⁻³. In our tests on F in ZnO and Al in Si, a cutoff of 620 eV with finer grids moved the meta-GGAs' change of gap, Fermi level and mass by at most 1%. For Al in 54 atoms of Si, a finer k-mesh moved HSE06's by 3%, 1% and under 1%. The array's shape matters. For 147 dopants in two shapes of cell, scaled to one concentration, r²SCAN's change of gap differed by a median of 0.012 eV (28% of it), and for one in ten by over 0.04 eV, or more than its own size. ", "r²SCAN, a meta-GGA": {"k_mesh": "3×3×3, through Γ", "spin": "It was started with a moment, and lost it.", "outcome": "It gives no free carriers to the host's bands. The Fermi level lies in a partly filled band of the dopant's own making.", "conduction_edge": {"note": "It isn't well defined, since the dopant spreads its weight over levels that lie well apart.", "split_between": [{"shift_eV": -0.697, "weight_percent": 22}, {"shift_eV": 0.081, "weight_percent": 67}, {"shift_eV": 0.356, "weight_percent": 7}]}, "valence_edge": {"shift_eV": -0.016, "weight_kept_percent": 98, "on_the_dopant_percent": 0.3}, "next_valleys": [{"band": "conduction", "at": "L", "from_the_edge_when_undoped_eV": 0.194, "change_eV": null}, {"band": "conduction", "at": "0.81 of the way from Γ to X", "from_the_edge_when_undoped_eV": 0.558, "change_eV": null}], "conduction_band_at_the_level_that_one_electron_for_each_dopant_would_reach": {"slope_over_the_undoped_band's": 0.87, "at_each_pair_of_k_points": [0.86, 0.87], "with_only_the_seven_nearest_put_down_to_the_array": 0.82, "with_the_array's_own_slowing": 0.75, "weight_kept_percent": 84, "on_the_dopant_percent": 1.9, "mostly_in_its_shell": "p", "on_the_replaced_atom_when_undoped_percent": 0.8}, "impurity_bands_in_the_gap": [{"mean_eV": 0.39, "range_eV": [0.0, 0.52], "filled_percent": 50, "on_the_dopant_percent": 12, "on_its_neighbours_percent": 35, "can_hold_electrons": 2}], "energies_looked_at_eV": [-1.2, 2.7]}, "TASK, a meta-GGA made for band gaps": {"k_mesh": "3×3×3, through Γ", "spin": "It was started with a moment, and lost it.", "outcome": "It gives no free carriers to the host's bands. The Fermi level lies in a partly filled band of the dopant's own making.", "conduction_edge": {"note": "It isn't well defined, since the dopant spreads its weight over levels that lie well apart.", "split_between": [{"shift_eV": -0.851, "weight_percent": 20}, {"shift_eV": 0.079, "weight_percent": 70}]}, "valence_edge": {"shift_eV": -0.018, "weight_kept_percent": 98, "on_the_dopant_percent": 0.3}, "next_valleys": [{"band": "conduction", "at": "L", "from_the_edge_when_undoped_eV": 0.217, "change_eV": null}, {"band": "conduction", "at": "0.81 of the way from Γ to X", "from_the_edge_when_undoped_eV": 0.67, "change_eV": null}], "conduction_band_at_the_level_that_one_electron_for_each_dopant_would_reach": {"slope_over_the_undoped_band's": 0.82, "at_each_pair_of_k_points": [0.82, 0.83], "with_only_the_seven_nearest_put_down_to_the_array": 0.78, "with_the_array's_own_slowing": 0.71, "weight_kept_percent": 86, "on_the_dopant_percent": 2.3, "mostly_in_its_shell": "p", "on_the_replaced_atom_when_undoped_percent": 0.8}, "impurity_bands_in_the_gap": [{"mean_eV": 0.6, "range_eV": [0.07, 0.73], "filled_percent": 50, "on_the_dopant_percent": 13, "on_its_neighbours_percent": 38, "can_hold_electrons": 2}], "energies_looked_at_eV": [-0.9, 3.1]}, "LAK, a meta-GGA made for gaps and bonding": {"k_mesh": "3×3×3, through Γ", "spin": "It was started with a moment, and lost it.", "outcome": "It gives no free carriers to the host's bands. The Fermi level lies in a partly filled band of the dopant's own making.", "conduction_edge": {"note": "It isn't well defined, since the dopant spreads its weight over levels that lie well apart.", "split_between": [{"shift_eV": -0.805, "weight_percent": 18}, {"shift_eV": 0.06, "weight_percent": 68}, {"shift_eV": 0.288, "weight_percent": 10}]}, "valence_edge": {"shift_eV": -0.016, "weight_kept_percent": 98, "on_the_dopant_percent": 0.3}, "next_valleys": [{"band": "conduction", "at": "L", "from_the_edge_when_undoped_eV": 0.129, "change_eV": null}, {"band": "conduction", "at": "0.81 of the way from Γ to X", "from_the_edge_when_undoped_eV": 0.464, "change_eV": null}], "conduction_band_at_the_level_that_one_electron_for_each_dopant_would_reach": {"slope_over_the_undoped_band's": 0.85, "at_each_pair_of_k_points": [0.85, 0.85], "with_only_the_seven_nearest_put_down_to_the_array": 0.81, "with_the_array's_own_slowing": 0.73, "weight_kept_percent": 85, "on_the_dopant_percent": 2.1, "mostly_in_its_shell": "p", "on_the_replaced_atom_when_undoped_percent": 0.8}, "impurity_bands_in_the_gap": [{"mean_eV": 0.48, "range_eV": [0.0, 0.61], "filled_percent": 51, "on_the_dopant_percent": 12, "on_its_neighbours_percent": 37, "can_hold_electrons": 2}], "energies_looked_at_eV": [-1.2, 2.8]}, "no_result": {"HSE06": "It wasn't run in this cell."}}, "run_times": ["PBEsol relaxation of a doped cell in VASP, 6 runs (64 atoms): 160 to 502 s each on 16 vCPUs (AMD EPYC, Intel Xeon).", "r²SCAN relaxation of a doped cell in VASP, 3 runs (64 to 128 atoms): 1,261 to 10,233 s each on 32 vCPUs (AMD EPYC, Intel Xeon).", "r²SCAN bands of the doped cell in VASP, 2 runs (128 atoms): 5,367 to 8,909 s each on 32 vCPUs (AMD EPYC).", "r²SCAN relaxation of a doped cell in VASP (128 atoms): 11,482 s on 60 vCPUs (Intel Xeon).", "r²SCAN bands of the undoped cell in VASP (128 atoms): 4,865 s on 32 vCPUs (AMD EPYC).", "TASK bands of the doped cell in VASP (128 atoms): 11,802 s on 32 vCPUs (AMD EPYC).", "TASK bands of the undoped cell in VASP (128 atoms): 8,725 s on 32 vCPUs (AMD EPYC).", "LAK bands of the doped cell in VASP (128 atoms): 13,182 s on 32 vCPUs (Intel Xeon).", "LAK bands of the undoped cell in VASP (128 atoms): 3,931 s on 32 vCPUs (Intel Xeon).", "r²SCAN stress of the doped cell in VASP (128 atoms): 12,790 s on 60 vCPUs (Intel Xeon).", "r²SCAN stress of the undoped cell in VASP (128 atoms): 9,825 s on 60 vCPUs (Intel Xeon)."]}